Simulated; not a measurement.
{"formula": "MnAu3", "space_group": "P6_3/mmc", "property": "orbital make-up of the electronic states", "method": {"name": "r²SCAN, with Löwdin's projections of the states", "program": "our DFT code", "known_error": "In our tests on 61 crystals, our DFT code and VASP agreed within 0.05 eV on a centre and 1 point on a share nine times in ten, but another choice of orbitals often changes a share by 10 to 60% of itself, and typically moves a centre by 0.1 eV, or by 0.3 for an early metal's d and 0.7 for a metal's p."}, "notes": ["Our DFT code projects the states on free atoms' orbitals, made orthogonal by Löwdin's method, and our own script averages over energy, so counts and shares are approximate.", "A shell's centre is the mean energy of the middle 80% of its filled states, over all its element's atoms, and its marks are the means around their 10% and 90% points. Its count includes its share of the bonds, so a formally empty shell has one too.", "Energies are from the Fermi level, and states are counted down to −12 eV. A shell may have gaps between its marks, so its centre is a mean and needn't be a level. Weight in a distant band can pull a mark far out, and the centre too.", "Densities of states are of both spins, and are converged to about 5%, except beside narrow peaks and in dips. Those at the Fermi level are averaged over about 0.1 eV, so beside a steep edge they take in its tail.", "These states are calculated without spin–orbit coupling, which would split Au 5d.", "The remaining notes are on the crystal's structure and ground state.", "r²SCAN can give a metal moments that are too large, or that the real one lacks, and can choose the wrong order."], "caution": "Some of these results are doubtful; see the notes after them.", "values": {"filled_shells": {"Mn 3d": {"electrons_per_atom": 5.4, "centre_eV": -3.66, "lower_mark_eV": -5.7, "upper_mark_eV": -2.2}, "Au 5d": {"electrons_per_atom": 9.7, "centre_eV": -4.7, "lower_mark_eV": -6.6, "upper_mark_eV": -2.7}}, "states_at_the_fermi_level_per_eV_per_atom": 0.36, "mean_states_per_eV_per_atom_in_ranges_from_the_fermi_level": {"−1.5 to 0 eV": 0.29, "−0.3 to 0 eV": 0.39, "0 to 0.3 eV": 0.35, "0 to 1.5 eV": 0.42}, "shares_at_the_fermi_level_percent": {"Mn 3d": 20, "Au 5d": 18, "the rest": 62}, "states_at_the_fermi_level_per_eV_per_atom_of_its_element": {"Mn 3d": 0.29, "Au 5d": 0.086}}, "structure": {"cell": {"a": 5.756, "c": 4.749}, "sites": [["Mn", "2c", "1/3", "2/3", 0.25], ["Au", "6h", 0.8313, 0.6626, 0.25]], "relaxed_in": "r²SCAN", "starting_structure": "a calculated one from the Materials Project"}, "ground_state": {"method": "r²SCAN", "program": "our DFT code", "energy_above_hull_meV_per_atom": 22, "magnetic_order": "antiferromagnetic"}, "notes_on_the_results": {"notes": ["Within 1.5 eV of the Fermi level the density of states, per eV and atom and averaged over about 0.1 eV, is highest (0.70) at the upper end of that range. Within 1.5 eV of the Fermi level it is lowest (0.22) at −0.85 eV.", "The rest of the states lies in shells that aren't named, such as most elements' outer s, or in no orbital, as between the atoms. At the Fermi level it is so large that the named shells are a poor description. Most metals' empty p shells aren't projected on, so their neighbours' counts and shares take in part of that weight.", "The remaining notes are on the crystal's structure and ground state.", "Another structure of this formula, one from OQMD in space group Pmmn, lies 12 meV per atom below the crystal.", "In its magnetic order, a distortion shifts atoms by up to 0.02 Å, which is averaged out in the structure that is given."]}, "run_times": {"this_property": ["Our DFT code, r²SCAN single point with density of states (32 atoms, 96 k-points, 588-point k-mesh for the density of states, spin-polarised): 7.2 min on 16 vCPUs (Intel Xeon)."]}}